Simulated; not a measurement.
{"formula": "CaRuP", "space_group": "P4/nmm", "property": "optical response and colour of a metal", "method": {"name": "r²SCAN", "program": "dft", "known_error": "In our tests on 21 metals, its reflectance near 633 nm missed the measured one by 4 percentage points in the median, but by 19 to 28 in copper, TiN and AuAl₂, and in an earlier test by 38 in VN."}, "notes": ["The spectrum is that of independent particles, without local fields or spin–orbit coupling. The free electrons' damping isn't calculated, but taken as 0.1 eV. The transitions between bands are smeared by 0.1 eV, and their lifetimes, which would smooth peaks and dips, are left out.", "A reflectance is a flat surface's at normal incidence, and the colour is that of its mirror reflection in daylight. They and ε are means over polarisations. The film is free-standing and has that mean ε, and the sunlight is AM1.5G. The sphere is far smaller than the wavelength, and a value for a range is a mean over photon energy.", "The lowest plasmon is taken as the first energy at which ε₁ rises through zero with an ε₂ under 2, or under 5 if that zero is sharp. The strongest peak of energy loss can lie far higher. Over 8 eV ε₁ often grazes zero, so the plasmon can be many eV wide, and another zero could have counted. Its energy hasn't been tested against measurement."], "structure": {"origin_choice": 2, "cell": {"a": 4.069, "c": 6.69}, "sites": [["Ca", "2c", 0.25, 0.25, 0.3334], ["Ru", "2a", 0.75, 0.25, 0], ["P", "2c", 0.25, 0.25, 0.8175]], "relaxed_in": "r²SCAN", "starting_structure": "a calculated one from the Alexandria database"}, "values": {"unscreened_plasma_energy_of_free_electrons_eV": 3.36, "least_unscreened_plasma_energy_over_polarisations_eV": 3.19, "polarisation_of_plasmon_and_onset": "none, as they are those of the mean ε", "lowest_plasmon_eV": 17.63, "interband_onset_eV": null, "reflectance_percent": {"450 nm": 38, "550 nm": 44, "633 nm": 44, "650 nm": 44}, "permittivity_at_633_nm": {"ε1": 5.2, "ε2": 14}, "interband_ε2": {"0.5 eV": 12, "0.75 eV": 7.6, "1 eV": 15, "1.25 eV": 26, "1.5 eV": 16, "2 eV": 14, "3 eV": 11, "5 eV": 7.8}, "colour_CIELAB": {"L*": 72, "a*": -1, "b*": 6, "C*": 6}, "sunlight_absorbed_by_an_opaque_piece_percent": 53, "daylight_through_a_10_nm_film_percent": 33, "width_of_hyperbolic_range_eV": 0.0, "absorption_of_a_small_sphere_in_water_um2_per_um3": {"400 to 700 nm": 18, "700 to 1350 nm": 6.7}, "mean_interband_ε2_from_800_to_2500_nm": 15}, "ground_state": {"method": "r²SCAN", "program": "dft", "energy_above_hull_meV_per_atom": 65, "magnetic_order": "none"}, "notes_on_the_results": {"notes": ["The free electrons' plasma energy is 3.36 eV (3.4 across c and 3.2 along c). The mean ε₁ first rises through zero at 0.73 eV, but with an ε₂ of 10 that is too damped to count as a plasmon. The lowest zero that is sharp, or has little loss, is the plasmon at 17.63 eV.", "Up to 8 eV, the mean ε₂ of the transitions between bands has local peaks of 26 at 1.2 eV and 9.1 at 5.6 eV. It is already over 1 at 0.3 eV, the lowest energy that is looked at, so no onset is given. A clear window, in which it stays under 1 just above the plasmon, is looked for only where the plasmon lies under 5 eV.", "At 633 nm, by axis, ε is 8.4 + 16i across c and −1.2 + 8.5i along c. Depending on the polarisation, it reflects 45% across c and 43% along c, a contrast of 2 points.", "Between 0.5 and 5 eV, a small sphere of it in water absorbs with its most prominent peak at 4.28 eV, where its cross-section for each volume is 45 μm² per μm³ and ε is 0.14 + 5.5i for the polarisation that absorbs most. The sphere's plasmon needs ε₁ near −3.5 and a small ε₂.", "From 1.24 eV to 2.54 eV, ε₁ is negative for one polarisation and positive for another, and that is the widest of several such stretches. But to count as hyperbolic it has to be larger in size than ε₂ in both, and no such range is 0.05 eV wide. Within that stretch it comes nearest at 1.64 eV, where ε is 5.9 + 12i across c and −4.6 + 10i along c."]}, "run_times": {"this_property": ["r²SCAN single point with independent-particle optics (6 atoms, 512 k-points, 85 bands, k·p interpolation between the k-points): 35 s on 4 vCPUs (Intel Xeon)."]}}